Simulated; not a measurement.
{"series": "recombinative desorption, as the site's atoms change (reaction: F* + H* → HF(g); crystal: Si; face: (111); cover of the other sites: H; site: two neighbouring top atoms)", "what_changes": "the site's atoms", "about": "These values are gathered from the members' own records, and the series may have further members that aren't given here. A pair of members is compared in the methods that have both. The methods disagree on it if two put it in opposite orders, each by more than any stated margin, and it's otherwise too close to tell if one is within that margin. Signs are counted likewise. A percentage is null where the mean size is within the margin. Agreement between methods doesn't show that they're right.", "quantities": [{"quantity": "the reaction energy, in eV", "methods_and_checks": ["Plane-wave PAW DFT on slabs in the DFT code, with no zero-point terms. A learned potential proposed the structures, r²SCAN+rVV10 converged them, and any other method is a single point on those. This sort of step missed our check against measurements. Against 6 measured barriers to the desorption of H₂ from Si, Ge and diamond, and of HCl and HBr from Ge, with zero-point terms added and the lowest of our mechanisms for each, r²SCAN+rVV10 was off by 0.33 eV on average (15% of their mean size), and too high in 4. On the same structures the error was 0.34 eV (15%) in HSE06-D3(BJ), 0.43 eV (19%) in rev-vdW-DF2, 0.49 eV (21%) in RPBE. Of 8 differences over 0.3 eV between those cases, r²SCAN+rVV10 had the right sign in 8, and was off by 0.63 eV (39%) on average. Most of the references rest on desorption peaks with an assumed prefactor, and are uncertain by about 15%. The largest misses, on diamond, are each for one mechanism. RPBE has no dispersion term, so can put a state that dispersion binds, as it does a large adsorbed molecule, far too high. The methods' agreement is therefore also counted without it."], "members": [{"member": "at two neighbouring top atoms (Ge–F and Ge–H)", "note": "Its own record lists a doubt.", "r²SCAN+rVV10": 2.13, "HSE06-D3(BJ)": 2.0, "rev-vdW-DF2": 2.02, "RPBE": 1.76}, {"member": "at two neighbouring top atoms (Si–F and Ge–H)", "note": "Its own record lists a doubt.", "r²SCAN+rVV10": 3.07, "HSE06-D3(BJ)": 2.91, "rev-vdW-DF2": 2.96, "RPBE": 2.65}, {"member": "at two neighbouring top atoms (Si–F and Si–H)", "r²SCAN+rVV10": 3.34, "HSE06-D3(BJ)": 3.17, "rev-vdW-DF2": 3.27, "RPBE": 2.96}], "agreement": {"margin": 0.03, "all methods but RPBE": {"on_each_member's_sign": {"agree": 3, "disagree": 0}, "on_each_pair's_order": {"agree": 3, "disagree": 0}}, "all methods": {"on_each_member's_sign": {"agree": 3, "disagree": 0}, "on_each_pair's_order": {"agree": 3, "disagree": 0}}, "HSE06-D3(BJ) against r²SCAN+rVV10": {"on_each_member's_sign": {"agree": 3, "disagree": 0}, "on_each_pair's_order": {"agree": 3, "disagree": 0}, "mean_difference": -0.153, "mean_absolute_difference_as_percent_of_the_mean_size": 5.4, "mean_absolute_difference_in_changes_between_members_as_percent_of_their_mean_size": 3.3}, "rev-vdW-DF2 against r²SCAN+rVV10": {"on_each_member's_sign": {"agree": 3, "disagree": 0}, "on_each_pair's_order": {"agree": 3, "disagree": 0}, "mean_difference": -0.0967, "mean_absolute_difference_as_percent_of_the_mean_size": 3.4, "mean_absolute_difference_in_changes_between_members_as_percent_of_their_mean_size": 3.3}, "RPBE against r²SCAN+rVV10": {"on_each_member's_sign": {"agree": 3, "disagree": 0}, "on_each_pair's_order": {"agree": 3, "disagree": 0}, "mean_difference": -0.39, "mean_absolute_difference_as_percent_of_the_mean_size": 13.7, "mean_absolute_difference_in_changes_between_members_as_percent_of_their_mean_size": 4.1}}}]}